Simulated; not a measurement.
{"formula": "BaThBr6", "space_group": "Pmma", "property": "dielectric response", "method": {"name": "r²SCAN perturbation theory for the field, and r²SCAN+rVV10 finite displacements for the vibrations, at 0 K", "program": "dft", "known_error": "In our tests against measurements, in r²SCAN, electronic permittivities of main-group and closed-shell compounds were typically 4% too high (65 crystals), and static ones under 20 were 4% off (85, mostly measured at room temperature)."}, "notes": ["The indices and the reflectance, at normal incidence, hold well below the gap and above the vibrations, and the polarisability is by Clausius and Mossotti's relation. A single permittivity is a mean over directions, and the single index and the reflectance follow from the mean electronic permittivity. The principal indices are listed lowest first, and the birefringence is their spread.", "Tensors have x along a and y in the plane of a and b, and a Born tensor is that of the atom at its site's listed position, with a row for each direction of the field. An element's sites are numbered in the structure's order.", "The listed frequencies are harmonic, at Γ and transverse, with each degenerate set given once. Stability away from Γ wasn't calculated.", "The values leave out spin–orbit coupling.", "The remaining notes are on the crystal's structure and ground state.", "The gap of a halide in r²SCAN+rVV10 is typically 25 to 35% too narrow, by our tests.", "With spin–orbit coupling a gap in r²SCAN+rVV10 is usually too narrow, so it needn't be nearer the real one than the gap without."], "structure": {"cell": {"a": 9.434, "b": 4.545, "c": 11.584}, "sites": [["Ba", "2e", 0.25, 0, 0.2472], ["Th", "2f", 0.25, 0.5, 0.7682], ["Br", "2e", 0.25, 0, 0.5899], ["Br", "2f", 0.25, 0.5, 0.0405], ["Br", "4i", 0.0717, 0, 0.8622], ["Br", "4j", 0.0366, 0.5, 0.3497]], "relaxed_in": "r²SCAN+rVV10", "starting_structure": "a calculated one from the Materials Project"}, "values": {"static_permittivity": 10.5, "electronic_permittivity": 4.16, "ionic_permittivity": 6.3, "refractive_index": 2.04, "principal_refractive_indices": [1.97, 2.04, 2.103], "birefringence": 0.133, "reflectance_below_the_gap": 0.117, "electronic_polarisability_Å3_per_formula_unit": 30.4, "static_permittivity_tensor": [[9.81, 0, 0], [0, 14.2, 0], [0, 0, 7.37]], "electronic_permittivity_tensor": [[4.16, 0, 0], [0, 4.42, 0], [0, 0, 3.88]], "born_charges_e": [{"site": "Ba", "mean": 2.81, "tensor": [[3.35, 0, 0], [0, 2.69, 0], [0, 0, 2.38]]}, {"site": "Th", "mean": 5.18, "tensor": [[4.83, 0, 0], [0, 6.66, 0], [0, 0, 4.05]]}, {"site": "Br1", "mean": -1.35, "tensor": [[-0.47, 0, 0], [0, -2.06, 0], [0, 0, -1.52]]}, {"site": "Br2", "mean": -1.36, "tensor": [[-0.66, 0, 0], [0, -1.2, 0], [0, 0, -2.2]]}, {"site": "Br3", "mean": -1.3, "tensor": [[-1.39, 0, 0.18], [0, -1.94, 0], [0.23, 0, -0.58]]}, {"site": "Br4", "mean": -1.34, "tensor": [[-2.13, 0, -0.3], [0, -1.11, 0], [-0.29, 0, -0.77]]}], "infrared_active_frequencies_cm-1": [56, 61, 62, 76, 87, 88, 96, 102, 105, 116, 121, 124, 129, 133, 133, 143, 143, 146, 168], "permittivity_that_each_adds": [0.03, 0.12, 0.84, 0.08, 0.55, 0.19, 0.41, 1.95, 0.19, 0.71, 0.22, 0.05, 0.04, 0.52, 0.0, 0.04, 0.25, 0.1, 0.01], "other_optical_frequencies_cm-1": [26, 32, 46, 58, 59, 64, 82, 91, 91, 93, 94, 95, 96, 109, 113, 125, 126, 128, 129, 130, 137, 138, 149, 157, 159, 174], "highest_polar_longitudinal_frequency_cm-1": 182}, "ground_state": {"method": "r²SCAN+rVV10", "program": "dft", "energy_above_hull_meV_per_atom": 45, "magnetic_order": "none"}, "notes_on_the_results": {"notes": ["Light that passes straight through the layers has indices of 2.040 and 2.103, which differ by 0.062.", "For a field straight across the layers the static permittivity is 7.37. Of the 6.30 that the ions add to the mean permittivity, 1.95 comes from the vibration at 102 cm⁻¹ (kinetic energy 56% Br, 28% Ba and 16% Th), 0.84 from that at 62 cm⁻¹ (51% Th, 34% Ba and 15% Br) and 0.71 from that at 116 cm⁻¹ (65% Br and 32% Th). The lowest vibration that adds 0.1 or more is at 61 cm⁻¹ (51% Ba, 33% Br and 16% Th), and adds 0.12. The polar vibrations' mean frequency, weighted by what each adds and taken over inverse squares, is 92 cm⁻¹.", "The lowest optical vibration's kinetic energy is 51% Br, 31% Th and 18% Ba, and the highest one's 98% Br.", "The structure's symmetry forbids piezoelectricity."]}, "run_times": {"this_property": ["r²SCAN+rVV10 finite-difference Γ-point phonons with their ground state (16 atoms, 20 k-points): 74 s on 16 vCPUs (Intel Xeon).", "r²SCAN DFPT permittivity and Born charges with their ground state (16 atoms, 20 k-points, further k-points of its own for the field's response): 22 s on 16 vCPUs (AMD EPYC).", "Together these used 26 vCPU-minutes."]}}